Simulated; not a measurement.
{"formula": "K2CaMgAs2", "space_group": "P-4m2", "property": "electric field gradients and quadrupole couplings", "method": {"name": "r²SCAN+rVV10", "program": "dft", "known_error": "In our tests on 74 crystals, 83 quadrupole couplings of various elements lay typically 10% from the measured ones, and within 25% four times in five, though small ones can be far off."}, "notes": ["The gradients are for atoms at rest. Vzz is the tensor's principal value of largest size. A coupling is the size of eQVzz/h, for the isotope's tabulated quadrupole moment Q (Stone, IAEA, INDC(NDS)-0833, 2021).", "The remaining notes are on the crystal's structure and ground state.", "The gap in r²SCAN+rVV10 is typically 20 to 30% too narrow, by our tests."], "structure": {"cell": {"a": 4.778, "c": 7.714}, "sites": [["K", "2g", 0, 0.5, 0.3661], ["Ca", "1a", 0, 0, 0], ["Mg", "1b", 0.5, 0.5, 0], ["As", "2g", 0, 0.5, 0.8021]], "relaxed_in": "r²SCAN+rVV10", "starting_structure": "a calculated one from the Open Quantum Materials Database"}, "values": {"sites": {"K": {"Vzz_1e21_V_per_m2": 0.38, "asymmetry": 0.3, "isotope": "39K", "quadrupole_coupling_size_MHz": 0.552, "highest_NQR_line_MHz": 0.28}, "Ca": {"Vzz_1e21_V_per_m2": 1.19, "asymmetry": 0.0, "isotope": "43Ca", "quadrupole_coupling_size_MHz": 1.17, "highest_NQR_line_MHz": 0.251}, "Mg": {"Vzz_1e21_V_per_m2": 0.9, "asymmetry": 0.0, "isotope": "25Mg", "quadrupole_coupling_size_MHz": 4.32, "highest_NQR_line_MHz": 1.3}, "As": {"Vzz_1e21_V_per_m2": -11.8, "asymmetry": 0.65, "Vzz_axis": "at right angles to c", "isotope": "75As", "quadrupole_coupling_size_MHz": 88.8, "highest_NQR_line_MHz": 47.5}}}, "ground_state": {"method": "r²SCAN+rVV10", "program": "dft", "energy_above_hull_meV_per_atom": 15, "magnetic_order": "none"}, "notes_on_the_results": {"notes": ["By Löwdin's projections, As's p orbital along the axis of Vzz holds 1.60 electrons, and the two across it 1.52 each on average. These counts move charge from anions to cations, so they compare only between sites with like neighbours, and to about 0.03 electron. In our tests an imbalance of under 0.2 electron followed the gradient poorly."]}, "run_times": {"this_property": ["r²SCAN+rVV10 single point with electric field gradients (6 atoms, 216 k-points): 14 s on 4 vCPUs (Intel Xeon).", "r²SCAN+rVV10 single point (6 atoms, 216 k-points): 29 s on 4 vCPUs (Intel Xeon).", "Together these used 2.9 vCPU-minutes."]}}